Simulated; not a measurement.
{"formula": "ScSn", "space_group": "Cmcm", "property": "optical response and colour of a metal", "method": {"name": "r²SCAN", "program": "dft", "known_error": "In our tests on 21 metals, its reflectance near 633 nm missed the measured one by 4 percentage points in the median, but by 19 to 28 in copper, TiN and AuAl₂, and in an earlier test by 38 in VN."}, "notes": ["The spectrum is that of independent particles, without local fields or spin–orbit coupling. The free electrons' damping isn't calculated, but taken as 0.1 eV. The transitions between bands are smeared by 0.1 eV, and their lifetimes, which would smooth peaks and dips, are left out.", "A reflectance is a flat surface's at normal incidence, and the colour is that of its mirror reflection in daylight. They and ε are means over polarisations. The film is free-standing and has that mean ε, and the sunlight is AM1.5G. The sphere is far smaller than the wavelength, and a value for a range is a mean over photon energy. The dip is the lowest clear local minimum from 390 to 750 nm, and its place is only rough.", "The lowest plasmon is taken as the first energy at which ε₁ rises through zero with an ε₂ under 2, or under 5 if that zero is sharp. The strongest peak of energy loss can lie far higher. Over 8 eV ε₁ often grazes zero, so the plasmon can be many eV wide, and another zero could have counted. Its energy hasn't been tested against measurement."], "values": {"unscreened_plasma_energy_of_free_electrons_eV": 3.67, "least_unscreened_plasma_energy_over_polarisations_eV": 2.53, "polarisation_of_plasmon_and_onset": "along c", "lowest_plasmon_eV": 14.33, "interband_onset_eV": null, "reflectance_percent": {"450 nm": 46, "550 nm": 40, "633 nm": 45, "650 nm": 46}, "permittivity_at_633_nm": {"ε1": 3.7, "ε2": 15}, "dip_in_reflectance": {"wavelength_nm": 540, "reflectance_percent": 40}, "interband_ε2": {"0.5 eV": 24, "0.75 eV": 24, "1 eV": 22, "1.25 eV": 18, "1.5 eV": 15, "2 eV": 14, "3 eV": 16, "5 eV": 11}, "colour_CIELAB": {"L*": 71, "a*": 5, "b*": -4, "C*": 6}, "sunlight_absorbed_by_an_opaque_piece_percent": 51, "daylight_through_a_10_nm_film_percent": 33, "width_of_hyperbolic_range_eV": 0.0, "absorption_of_a_small_sphere_in_water_um2_per_um3": {"400 to 700 nm": 13, "700 to 1350 nm": 6.8}, "mean_interband_ε2_from_800_to_2500_nm": 20}, "structure": {"cell": {"a": 4.251, "b": 10.821, "c": 4.129}, "sites": [["Sc", "4c", 0, 0.1292, 0.25], ["Sn", "4c", 0, 0.4004, 0.25]], "relaxed_in": "r²SCAN", "starting_structure": "a calculated one from the Open Quantum Materials Database"}, "ground_state": {"method": "r²SCAN", "program": "dft", "energy_above_hull_meV_per_atom": 35, "magnetic_order": "none"}, "notes_on_the_results": {"notes": ["The free electrons' plasma energy is 3.67 eV (2.5 along a, 2.9 along b and 5.1 along c). The plasmon is given for light polarised along c, where the crystal conducts best. That polarisation's ε₁ first rises through zero at 1.23 eV, but with an ε₂ of 13 that is too damped to count as a plasmon. The lowest zero that is sharp, or has little loss, is the plasmon at 14.33 eV.", "Up to 8 eV, the mean ε₂ of the transitions between bands has local peaks of 24 at 0.8 eV and 16 at 2.8 eV. For light polarised along c, the ε₂ of the transitions between bands is already over 1 at 0.3 eV, the lowest energy that is looked at, so no onset is given. A clear window, in which it stays under 1 just above the plasmon, is looked for only where the plasmon lies under 5 eV.", "At 633 nm, depending on the polarisation, it reflects 41% along a, 48% along b and 46% along c, a contrast of 7 points.", "The absorption of a small sphere of it in water has no strong, clear peak between 0.5 and 5 eV, but rises to 50 μm² per μm³ by 5 eV. The sphere's plasmon needs ε₁ near −3.5 and a small ε₂.", "From 0.40 eV to 1.41 eV, ε₁ is negative for one polarisation and positive for another, and that is the widest of several such stretches. But to count as hyperbolic it has to be larger in size than ε₂ in both, and no such range is 0.05 eV wide. Within that stretch it comes nearest at 0.69 eV, where ε is 5.0 + 28i along a, 19 + 35i along b and −33 + 19i along c.", "The remaining notes are on the crystal's structure and ground state.", "The crystal lies 35 meV per atom above another structure of this formula, one built by analogy with a form of ScPb, in space group I4_1/amd."]}, "run_times": {"this_property": ["r²SCAN single point with independent-particle optics (4 atoms, 720 k-points, 360-point k-mesh for the optics, 64 bands, k·p interpolation between the k-points): 56 s on 4 vCPUs (Intel Xeon)."]}}